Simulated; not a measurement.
{"formula": "Rb4Cd3SnBr12", "space_group": "Im-3m", "property": "relaxed structure and formation energy", "method": {"name": "r²SCAN+rVV10", "program": "dft"}, "notes": ["A learned potential took the relaxation's first steps, and DFT finished it. No distortion of lower symmetry was looked for, except any that an order of spins or orbitals brings, so the crystal may be unstable against one.", "The values with spin–orbit coupling rest on a further run, with no atom moved. All the others leave it out.", "The hull is built from a list of measured and predicted phases of these elements, in the same method. Most of those were relaxed by a learned potential and then loosely by DFT, which in a few left the potential's cell as it was.", "A label such as Br1 counts that element's sites, in the structure's order.", "The formation energy is relative to bcc Rb, hcp Cd, grey Sn and solid Br₂.", "Our list of phases has no other structure of this formula, so none was compared.", "The gap of a halide in r²SCAN+rVV10 is typically 25 to 35% too narrow, by our tests."], "caution": "Some of these results are doubtful; see the notes after them.", "structure": {"cell": {"a": 11.063}, "sites": [["Rb", "8c", 0.25, 0.25, 0.25], ["Cd", "6b", 0, 0.5, 0.5], ["Sn", "2a", 0, 0, 0], ["Br", "12d", 0.25, 0, 0.5], ["Br", "12e", 0.2567, 0, 0]], "relaxed_in": "r²SCAN+rVV10", "before_relaxation": {"source": "a calculated one from the Alexandria database", "space_group": "Im-3m", "cell": {"a": 11.286}, "sites": [["Rb", "8c", 0.25, 0.25, 0.25], ["Cd", "6b", 0, 0.5, 0.5], ["Sn", "2a", 0, 0, 0], ["Br", "12d", 0.25, 0, 0.5], ["Br", "12e", 0.2562, 0, 0]]}}, "values": {"formation_energy_eV_per_atom": -1.381, "energy_above_hull_meV_per_atom": 51, "cohesive_energy_eV_per_atom": 2.81, "band_gap_eV": 1.67, "density_g_per_cm3": 4.31, "volume_Å3_per_atom": 33.85, "magnetic_order": "none", "formation_energy_with_spin_orbit_eV_per_atom": -1.376, "band_gap_with_spin_orbit_eV": 1.65, "dimensions_of_bonding": 3, "is_polar": false, "nearest_neighbours_Å": {"Cd–Br": 2.69, "Sn–Br": 2.84, "Rb–Br": 3.91}, "neighbours": {"Rb": "12 Br at 3.91 Å [RbBr₁₂ cuboctahedron]", "Cd": "6 Br (2 at 2.69 and 4 at 2.77 Å) [CdBr₆ octahedron]", "Sn": "6 Br at 2.84 Å [SnBr₆ octahedron]", "Br1": "2 Cd at 2.77 Å (180° apart) and 4 Rb at 3.91 Å", "Br2": "1 Cd at 2.69 Å, 1 Sn at 2.84 Å (Cd–Br–Sn 180°) and 4 Rb at 3.91 Å"}, "lowest_mixture_of_other_formulas": [{"formula": "RbCdBr3", "space_group": "Pnma", "share_of_atoms": 0.75, "formation_energy_eV_per_atom": -1.463, "structure_is_from": "the Materials Project"}, {"formula": "Rb3Sn2Br7", "space_group": "P2_1/c", "share_of_atoms": 0.15, "formation_energy_eV_per_atom": -1.453, "structure_is_by_analogy": true}, {"formula": "RbSn2Br5", "space_group": "I4/mcm", "share_of_atoms": 0.1, "formation_energy_eV_per_atom": -1.161, "structure_is_from": "the Materials Project"}], "energy_above_that_mixture_meV_per_atom": 51}, "notes_on_the_results": {"notes": ["Through its 6 Br, Cd shares corners with 4 Cd (Cd–Br–Cd 180°) and 2 Sn. Through its 6 Br, Sn shares corners with 6 Cd. That count leaves out Rb.", "No moments survive from a start with parallel spins.", "Whether the band gap is direct is left open, since the calculated cell is nearly 4 copies of a smaller one, whose bands it folds together."], "on_the_method": {"known_error": "On compounds with a large volume per atom in our tests, it missed measured formation enthalpies by 0.06 eV per atom and volumes by 1.7% on average. Its competing phases and elements may have used any of our builds. Put on one zero, their energies agreed within 0.13 meV per atom in nine of ten, but about one magnetic run in fifty ended in another state."}}, "run_times": {"relaxation_and_ground_state": ["The learned potential PET-MAD, first guess at the structure, which DFT may not use (20 atoms): 15 s on 4 vCPUs (Intel Xeon).", "r²SCAN+rVV10 single point, 2 runs (20 atoms): 13 s (2×2×2 k-mesh) and 23 s (3×3×3 k-mesh, spin-polarised) on 4 vCPUs (Intel Xeon).", "r²SCAN+rVV10 relaxation, 2 runs (20 atoms): 5 s (3×3×3 k-mesh, 5 steps) and 17 s (4×4×4 k-mesh, 2 steps) on 16 vCPUs.", "r²SCAN+rVV10 single point with band energies, 2 runs (20 atoms, 3×3×3 k-mesh): 19 s (bands at 36 k-points) and 20 s (bands at 22 k-points) on 16 vCPUs (Intel Xeon).", "r²SCAN+rVV10+SOC single point with band energies (20 atoms, 2×2×2 k-mesh, bands at 7 k-points): 8 s on 16 vCPUs (AMD EPYC).", "Together these used 22 vCPU-minutes."]}}